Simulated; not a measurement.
{"formula": "C10H12Nd2O14", "space_group": "P-1", "property": "electric field gradients and quadrupole couplings", "method": {"name": "r²SCAN+rVV10", "program": "our DFT code", "known_error": "In our tests on 74 crystals, 83 quadrupole couplings of various elements lay typically 10% from the measured ones, and within 25% four times in five, though small ones can be far off."}, "notes": ["The gradients are for atoms at rest. Vzz is the tensor's principal value of largest size. A coupling is the size of eQVzz/h, for the isotope's tabulated quadrupole moment Q (Stone, IAEA, INDC(NDS)-0833, 2021). A site's number counts its element's sites in the structure's order.", "Our tests had no ²H. Where water or a CH₃, NH₃ or NH₄ group turns, a measured coupling is an average, and can be far smaller.", "Any hyperfine field from the 4f moments of Nd is left out.", "The remaining notes are on the crystal's structure and ground state.", "Nd is calculated as trivalent, with its 4f electrons held in the core, so their moment and levels are left out. Its PAW file is pslibrary's, regenerated with an added f projector that was set by agreement with VASP.", "The gap in r²SCAN+rVV10 is usually too narrow, but the 4f levels that are left out, above all Pr's and Tb's, can really lie inside a wide gap, and make the real one narrower still."], "caution": "Some of these results are doubtful; see the notes after them.", "values": {"sites": {"Nd": {"Vzz_1e21_V_per_m2": null}, "H1": {"Vzz_1e21_V_per_m2": 2.71, "asymmetry": 0.04, "isotope": "2H", "quadrupole_coupling_size_MHz": 0.187, "highest_NQR_line_MHz": 0.142}, "H2": {"Vzz_1e21_V_per_m2": 2.78, "asymmetry": 0.04, "isotope": "2H", "quadrupole_coupling_size_MHz": 0.192, "highest_NQR_line_MHz": 0.146}, "H3": {"Vzz_1e21_V_per_m2": 3.44, "asymmetry": 0.15, "isotope": "2H", "quadrupole_coupling_size_MHz": 0.238, "highest_NQR_line_MHz": 0.187}, "H4": {"Vzz_1e21_V_per_m2": 2.74, "asymmetry": 0.06, "isotope": "2H", "quadrupole_coupling_size_MHz": 0.19, "highest_NQR_line_MHz": 0.145}, "H5": {"Vzz_1e21_V_per_m2": 2.76, "asymmetry": 0.05, "isotope": "2H", "quadrupole_coupling_size_MHz": 0.191, "highest_NQR_line_MHz": 0.146}, "H6": {"Vzz_1e21_V_per_m2": 3.35, "asymmetry": 0.13, "isotope": "2H", "quadrupole_coupling_size_MHz": 0.231, "highest_NQR_line_MHz": 0.181}, "C1": {"Vzz_1e21_V_per_m2": 3.79, "asymmetry": 0.29}, "C2": {"Vzz_1e21_V_per_m2": 4.26, "asymmetry": 0.51}, "C3": {"Vzz_1e21_V_per_m2": -0.81, "asymmetry": 0.97}, "C4": {"Vzz_1e21_V_per_m2": 4.29, "asymmetry": 0.53}, "C5": {"Vzz_1e21_V_per_m2": 1.08, "asymmetry": 0.97}, "O1": {"Vzz_1e21_V_per_m2": -11.5, "asymmetry": 0.85, "Vzz_axis": "at 90° to its shortest bond (to C)", "isotope": "17O", "quadrupole_coupling_size_MHz": 7.13, "highest_NQR_line_MHz": 1.93}, "O2": {"Vzz_1e21_V_per_m2": -12.8, "asymmetry": 0.35, "Vzz_axis": "at 86° to its shortest bond (to C)", "isotope": "17O", "quadrupole_coupling_size_MHz": 7.91, "highest_NQR_line_MHz": 2.32}, "O3": {"Vzz_1e21_V_per_m2": -11.1, "asymmetry": 0.7, "Vzz_axis": "at 88° to its shortest bond (to C)", "isotope": "17O", "quadrupole_coupling_size_MHz": 6.87, "highest_NQR_line_MHz": 1.91}, "O4": {"Vzz_1e21_V_per_m2": -10.8, "asymmetry": 0.93, "Vzz_axis": "at 89° to its shortest bond (to C)", "isotope": "17O", "quadrupole_coupling_size_MHz": 6.67, "highest_NQR_line_MHz": 1.78}, "O5": {"Vzz_1e21_V_per_m2": -12.7, "asymmetry": 0.39, "Vzz_axis": "at 85° to its shortest bond (to C)", "isotope": "17O", "quadrupole_coupling_size_MHz": 7.87, "highest_NQR_line_MHz": 2.29}, "O6": {"Vzz_1e21_V_per_m2": -11.5, "asymmetry": 0.65, "Vzz_axis": "at 88° to its shortest bond (to C)", "isotope": "17O", "quadrupole_coupling_size_MHz": 7.13, "highest_NQR_line_MHz": 2.0}, "O7": {"Vzz_1e21_V_per_m2": -13.8, "asymmetry": 0.7, "Vzz_axis": "at 90° to the line to its nearest atom, an H", "isotope": "17O", "quadrupole_coupling_size_MHz": 8.57, "highest_NQR_line_MHz": 2.38}}}, "structure": {"cell": {"a": 6.852, "b": 7.363, "c": 7.971, "alpha": 102.09, "beta": 104.39, "gamma": 100.54}, "sites": [["Nd", "2i", 0.0382, 0.1006, 0.282], ["H", "2i", 0.2017, 0.4784, 0.0433], ["H", "2i", 0.3302, 0.6504, 0.9571], ["H", "2i", 0.3817, 0.1438, 0.1047], ["H", "2i", 0.4439, 0.6679, 0.3595], ["H", "2i", 0.4501, 0.4671, 0.782], ["H", "2i", 0.5278, 0.2181, 0.302], ["C", "2i", 0.1187, 0.5384, 0.5225], ["C", "2i", 0.152, 0.7535, 0.1219], ["C", "2i", 0.2918, 0.6271, 0.0769], ["C", "2i", 0.3427, 0.1735, 0.7431], ["C", "2i", 0.484, 0.6577, 0.2345], ["O", "2i", 0.0564, 0.8248, 1.0023], ["O", "2i", 0.1308, 0.789, 0.2759], ["O", "2i", 0.1981, 0.6996, 0.6362], ["O", "2i", 0.2062, 0.0999, 0.5904], ["O", "2i", 0.2135, 0.4356, 0.4457], ["O", "2i", 0.3231, 0.1079, 0.8737], ["O", "2i", 0.3816, 0.1627, 0.23]], "relaxed_in": "r²SCAN+rVV10", "starting_structure": "a measured one from the Crystallography Open Database"}, "ground_state": {"method": "r²SCAN+rVV10", "program": "our DFT code", "energy_above_hull_meV_per_atom": 89, "magnetic_order_without_4f_moments": "none"}, "notes_on_the_results": {"notes": ["In 10²¹ V/m², Vzz comes out as +5.41 (asymmetry 0.10) at Nd. That isn't given as a value, since the 4f electrons are frozen as a round shell, which leaves out their own gradient.", "By Löwdin's projections, O2's p orbital along the axis of Vzz holds 1.80 electrons, and the two across it 1.50 each on average; O5's p orbital along the axis of Vzz holds 1.80 electrons, and the two across it 1.50 each on average; O7's p orbital along the axis of Vzz holds 1.94 electrons, and the two across it 1.57 each on average. These counts move charge from anions to cations, so they compare only between sites with like neighbours, and to about 0.03 electron. In our tests such counts followed large changes of a gradient, but not always those of about 10%.", "Where the asymmetry is near 1, Vzz's sign and axis say little."]}, "run_times": {"this_property": ["Our DFT code, r²SCAN+rVV10 single point with electric field gradients (38 atoms, 120 k-points): 26 s on 16 vCPUs (AMD EPYC).", "Our DFT code, r²SCAN+rVV10 single point (38 atoms, 120 k-points): 41 s on 16 vCPUs (AMD EPYC).", "Together these used 18 vCPU-minutes."]}}